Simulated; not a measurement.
{"formula": "Sr3Hg2", "space_group": "P4/mbm", "property": "orbital make-up of the electronic states", "method": {"name": "r²SCAN, with Löwdin's projections of the states", "program": "our DFT code", "known_error": "In our tests on 61 crystals, our DFT code and VASP agreed within 0.05 eV on a centre and 1 point on a share nine times in ten, but another choice of orbitals often changes a share by 10 to 60% of itself, and typically moves a centre by 0.1 eV, or by 0.3 for an early metal's d and 0.7 for a metal's p."}, "notes": ["Our DFT code projects the states on free atoms' orbitals, made orthogonal by Löwdin's method, and our own script averages over energy, so counts and shares are approximate.", "A shell's centre is the mean energy of the middle 80% of its filled states, over all its element's atoms, and its marks are the means around their 10% and 90% points. Its count includes its share of the bonds, so a formally empty shell has one too.", "Energies are from the Fermi level, and states are counted down to −17 eV. A shell may have gaps between its marks, so its centre is a mean and needn't be a level. Weight in a distant band can pull a mark far out, and the centre too.", "Densities of states are of both spins, and are converged to about 5%, except beside narrow peaks and in dips. Those at the Fermi level are averaged over about 0.1 eV, so beside a steep edge they take in its tail.", "The rest of the states lies in shells that aren't named, such as most elements' outer s, or in no orbital, as between the atoms. Most metals' empty p shells aren't projected on, so their neighbours' counts and shares take in part of that weight.", "The empty d shell of Sr is projected on for the shares, and not for the counts.", "The d shell of Sr is wide enough to take in part of the neighbours' states, so its weight at the Fermi level can be too high.", "These states are calculated without spin–orbit coupling, which would split Hg 5d."], "structure": {"cell": {"a": 8.89, "c": 4.604}, "sites": [["Sr", "2a", 0, 0, 0], ["Sr", "4h", 0.1561, 0.6561, 0.5], ["Hg", "4g", 0.3613, 0.8613, 0]], "relaxed_in": "r²SCAN", "starting_structure": "a calculated one from the Materials Project"}, "values": {"filled_shells": {"Hg 5d": {"electrons_per_atom": 10.0, "centre_eV": -7.66, "lower_mark_eV": -7.8, "upper_mark_eV": -7.5}}, "states_at_the_fermi_level_per_eV_per_atom": 0.8, "mean_states_per_eV_per_atom_in_ranges_from_the_fermi_level": {"−1.5 to 0 eV": 0.57, "−0.3 to 0 eV": 0.61, "0 to 0.3 eV": 0.96, "0 to 1.5 eV": 0.99}, "shares_at_the_fermi_level_percent": {"Sr 4d": 64, "Hg 5d": 1, "the rest": 35}, "states_at_the_fermi_level_per_eV_per_atom_of_its_element": {"Sr 4d": 0.85, "Hg 5d": 0.011}}, "ground_state": {"method": "r²SCAN", "program": "our DFT code", "energy_above_hull_meV_per_atom": 5, "magnetic_order": "none"}, "notes_on_the_results": {"notes": ["Within 1.5 eV of the Fermi level the density of states, per eV and atom and averaged over about 0.1 eV, is highest (1.51) at +0.40 eV. It stays above half of that from −0.03 to +0.88 eV. Within 1.5 eV of the Fermi level it is lowest (0.25) at −1.30 eV."]}, "run_times": {"this_property": ["Our DFT code, r²SCAN single point with density of states, 2 runs (10 atoms, 128 k-points, 896-point k-mesh for the density of states): 19 to 26 s each on 16 vCPUs (AMD EPYC).", "Of these, the runs added for the analysis of the shells (methods run: r²SCAN) used 5.1 vCPU-minutes.", "Of these, the runs added for the analysis of the Fermi level (methods run: r²SCAN) used 6.9 vCPU-minutes.", "A calculation may also rest on runs that weren't added for it."]}}